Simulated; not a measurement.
{"formula": "LaCoSi", "space_group": "P4/nmm", "property": "Bader charges", "method": {"name": "r²SCAN+rVV10, with Bader's analysis of the density", "program": "our DFT code", "known_error": "In our tests on over 100 crystals, our DFT code's and VASP's mean charges of an element differed by 0.01 e in the median, and by about 0.3 e at most, in perchlorates, where our DFT code's match a calculation with all the electrons."}, "notes": ["A Bader charge is not an oxidation state: in a salt it's usually smaller, and in an alloy it also counts how the atoms share the space.", "Our own script averages the atoms' charges, and gives any maximum of the density on a bond between two like atoms of a non-metal or metalloid to those atoms.", "Electrons between the atoms, as in an electride, count as an atom's unless the density has a maximum there.", "The remaining notes are on the crystal's structure and ground state.", "r²SCAN+rVV10 can give a metal moments that are too large, or that the real one lacks, and can choose the wrong order."], "caution": "The crystal's structure or ground state is in some doubt; see the notes after the results.", "structure": {"origin_choice": 2, "cell": {"a": 4.048, "c": 7.217}, "sites": [["La", "2c", 0.25, 0.25, 0.3099], ["Co", "2a", 0.75, 0.25, 0], ["Si", "2c", 0.25, 0.25, 0.8405]], "relaxed_in": "r²SCAN+rVV10", "starting_structure": "a calculated one from the Materials Project"}, "values": {"mean_charges_e": {"La": 1.19, "Co": -0.56, "Si": -0.63}, "mean_basin_volumes_Å3": {"La": 25.3, "Co": 13.6, "Si": 20.2}}, "ground_state": {"method": "r²SCAN+rVV10", "program": "our DFT code", "energy_above_hull_meV_per_atom": 0, "magnetic_order": "antiferromagnetic", "kind_of_order_is_decided_in_this_method": false}, "notes_on_the_results": {"notes": ["The remaining notes are on the crystal's structure and ground state.", "Learned potentials relaxed some other structures of this formula and put them higher, and DFT didn't calculate them, so one may still be lower.", "The magnetic order is undecided, since the lowest states are too close to rank with confidence.", "In its magnetic order, a distortion strains the crystal by up to 1.0%, which is averaged out in the structure that is given."]}, "run_times": {"this_property": ["Our DFT code, r²SCAN+rVV10 single point with Bader charges (12 atoms, 400 k-points, spin-polarised): 24 s on 16 vCPUs (AMD EPYC)."]}}